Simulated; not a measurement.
{"formula": "AgCd2WO6", "space_group": "C2/m", "property": "magnetic ground state among collinear orders", "method": {"name": "r²SCAN", "program": "dft", "known_error": "On insulators without a U in our tests, it told rightly whether a magnet has a net moment or is an antiferromagnet in 124 of 135, missed measured ordered moments by 0.4 μB on average, and gave an order to 9 of 22 that really have none. Its competing phases and elements may have used any of our builds. Put on one zero, their energies agreed within 0.13 meV per atom in nine of ten, but about one magnetic run in fifty ended in another state."}, "notes": ["The moments are spins alone, and a site's is that within a sphere whose radius is about 0.4 of its atom's shortest bond.", "A label such as O2 counts that element's sites, in the structure's order.", "The values with spin–orbit coupling rest on a further run, with no atom moved and the spins started along c. All the others leave it out."], "caution": "Some of these results are doubtful; see the notes after them.", "values": {"magnetic_order": "antiferromagnetic", "kind_of_order_is_decided_in_this_method": true, "net_moment_μB_per_formula_unit": 0.0, "site_moments_μB": {"Ag": [0.42, -0.42], "O2": [0.1, -0.1]}, "with_spin_orbit": {"sizes_of_spin_moments_μB": {"Ag": 0.42}}, "without_it_on_the_same_k_points": {"sizes_of_spin_moments_μB": {"Ag": 0.42}}, "list_of_orders": [{"order": "the ground state's order (spins opposed in none of the Ag–Ag pairs at 5.20 Å, all at 5.52 Å and half at 5.83 Å)", "energy_meV_per_magnetic_atom": -9.5}, {"order": "spins opposed in all of the Ag–Ag pairs at 5.20 Å, none at 5.52 Å and all at 5.83 Å", "energy_meV_per_magnetic_atom": -7.4}, {"order": "spins opposed in all of the Ag–Ag pairs at 5.20 Å, none at 5.52 Å and none at 5.83 Å", "energy_meV_per_magnetic_atom": -6.7}, {"order": "spins opposed in all of the Ag–Ag pairs at 5.20 Å, all at 5.52 Å and half at 5.83 Å", "energy_meV_per_magnetic_atom": -3.0}, {"order": "parallel spins", "energy_meV_per_magnetic_atom": 0}]}, "structure": {"cell": {"a": 10.269, "b": 5.517, "c": 5.205, "beta": 117.7}, "sites": [["Ag", "2a", 0, 0, 0], ["Cd", "4i", 0.2403, 0, 0.7015], ["W", "2d", 0, 0.5, 0.5], ["O", "4i", 0.3223, 0, 0.1571], ["O", "8j", 0.084, 0.2537, 0.3509]], "relaxed_in": "r²SCAN", "starting_structure": "a calculated one from the Alexandria database"}, "ground_state": {"method": "r²SCAN", "program": "dft", "energy_above_hull_meV_per_atom": 82}, "notes_on_the_results": {"notes": ["By their coarse meshes of k-points, the list's energies can be several meV off.", "Spins are parallel out to 5.21 Å, and opposed in all of the Ag–Ag pairs at 5.52 Å and in half at 5.83 Å. The spins form alternating (110) layers, 4.7 Å apart.", "This is the lowest state found from seven collinear starts. The list's distances and energies, per Ag, are from rougher runs with fewer k-points, on the structure relaxed from parallel spins. With the two compared states relaxed and with the full k-points, this state lies 9.9 meV per Ag below parallel spins. The list leaves out further states, from −0.1 up.", "Without a U, the gap in r²SCAN of a compound with moments on an open d shell can be several times too narrow."]}}